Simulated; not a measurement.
{"formula": "Y8Bi3AsTe4", "space_group": "R-3m", "property": "relaxed structure and formation energy", "method": {"name": "r²SCAN+rVV10", "program": "our DFT code"}, "notes": ["A learned potential took the relaxation's first steps, and DFT finished it. No distortion of lower symmetry was looked for, except any that an order of spins or orbitals brings, so the crystal may be unstable against one.", "The values with spin–orbit coupling rest on a further run, with no atom moved. All the others leave it out. In our tests on six compounds, our DFT code and VASP differed by 0.01 eV per atom on average in the coupling's effect on the formation energy.", "The hull is built from a list of measured and predicted phases of these elements, in the same method. Most of those were relaxed by a learned potential and then loosely by DFT, which in a few left the potential's cell as it was.", "In our tests the cohesive energies of 22 transition metals missed by 0.4 eV per atom on average, and a compound carries its elements' errors in proportion.", "Without spin–orbit coupling, which lowers free atoms of Tl, Pb, Bi and Po, the cohesive energy is too high.", "The states at the Fermi level are averaged over about 0.1 eV.", "A label such as Y1 counts that element's sites, in the structure's order.", "The formation energy is relative to hcp Y (ferromagnetic in r²SCAN+rVV10, unlike the real metal; the moments lower that metal by about 40 meV per Y atom), rhombohedral Bi, grey As and trigonal Te.", "Our list of phases has no other structure of this formula, so none was compared."], "structure": {"cell": {"a": 8.723, "c": 21.299}, "sites": [["Y", "6c", 0, 0, 0.2492], ["Y", "18h", 0.1583, 0.8417, 0.5785], ["Bi", "9d", 0.5, 0, 0.5], ["As", "3b", 0, 0, 0.5], ["Te", "3a", 0, 0, 0], ["Te", "9e", 0.5, 0, 0]], "relaxed_in": "r²SCAN+rVV10", "before_relaxation": {"source": "a calculated one from the Alexandria database", "space_group": "R-3m", "cell": {"a": 8.783, "c": 21.441}, "sites": [["Y", "6c", 0, 0, 0.2495], ["Y", "18h", 0.1571, 0.8429, 0.5783], ["Bi", "9d", 0.5, 0, 0.5], ["As", "3b", 0, 0, 0.5], ["Te", "3a", 0, 0, 0], ["Te", "9e", 0.5, 0, 0]]}}, "values": {"formation_energy_eV_per_atom": -1.454, "energy_above_hull_meV_per_atom": 23, "cohesive_energy_eV_per_atom": 4.92, "band_gap_eV": 0.0, "states_at_fermi_level_per_eV_per_atom": 0.43, "unenhanced_sommerfeld_coefficient_mJ_per_K2_per_mol_of_atoms": 1.01, "density_g_per_cm3": 6.83, "volume_Å3_per_atom": 29.24, "magnetic_order": "none", "formation_energy_with_spin_orbit_eV_per_atom": -1.441, "band_gap_with_spin_orbit_eV": 0.0, "states_at_fermi_level_with_spin_orbit_per_eV_per_atom": 0.43, "dimensions_of_bonding": 3, "is_polar": false, "nearest_neighbours_Å": {"Y–As": 2.92, "Y–Bi": 3.07, "Y–Te": 3.09}, "neighbours": {"Y1": "3 Bi at 3.07 Å and 3 Te at 3.09 Å", "Y2": "1 As at 2.92 Å, 2 Bi at 3.08 Å and 3 Te (2 at 3.09 and 1 at 3.24 Å) [YAsTe₃, with angles of 87, 90, 93 and 180°]", "Bi": "6 Y (2 at 3.07 and 4 at 3.08 Å) [octahedron, angles 84 to 96°]", "As": "6 Y at 2.92 Å [AsY₆ octahedron]", "Te1": "6 Y at 3.24 Å [TeY₆ octahedron]", "Te2": "6 Y at 3.09 Å [TeY₆ octahedron, angles 84 to 96°]"}, "lowest_mixture_of_other_formulas": [{"formula": "Y4Bi3Te", "space_group": "I4/mmm", "share_of_atoms": 0.5, "formation_energy_eV_per_atom": -1.272, "structure_is_from": "Alexandria"}, {"formula": "YTe", "space_group": "P6_3/mmc", "share_of_atoms": 0.25, "formation_energy_eV_per_atom": -1.578, "structure_is_by_analogy": true}, {"formula": "Y2AsTe", "space_group": "P6_3/mmc", "share_of_atoms": 0.25, "formation_energy_eV_per_atom": -1.787, "structure_is_by_analogy": true}], "energy_above_that_mixture_meV_per_atom": 23}, "notes_on_the_results": {"notes": ["Through its 3 Te, Y1 shares edges with 3 Y, and corners with 9 Y (Y–Te–Y 90 to 180°). Through its 1 As and 3 Te, Y2 shares edges with 5 Y, and corners with 10 Y (Y–As/Te–Y 90 to 180°). That count leaves out Bi.", "The YTe in the mixture lies 35 meV per atom below a measured form, which is in space group Fm-3m (COD 9008769).", "No lower state came from starting with parallel spins."], "on_the_method": {"known_error": "On compounds with a large volume per atom in our tests, it missed measured formation enthalpies by 0.06 eV per atom and volumes by 1.7% on average. Its competing phases and elements may have used any of our builds. Put on one zero, their energies agreed within 0.13 meV per atom in nine of ten, but about one magnetic run in fifty ended in another state."}}, "run_times": {"relaxation_and_ground_state": ["The learned potential PET-MAD, first guess at the structure, which DFT may not use (16 atoms): 11 s on 4 vCPUs (AMD EPYC).", "Our DFT code, r²SCAN+rVV10 single point, 2 runs (16 atoms): 23 s (4×4×4 k-mesh, light settings) and 35 s (3×3×3 k-mesh, spin-polarised) on 4 vCPUs (Intel Xeon).", "Our DFT code, r²SCAN+rVV10 single point, 3 runs (16 atoms): from 10 s (4×4×4 k-mesh, spin-polarised, light settings) to 17 s (8×8×8 k-mesh) on 16 vCPUs, summing to 39 s.", "Our DFT code, r²SCAN+rVV10 relaxation (16 atoms, 108 k-points, 5 steps): 20 s on 16 vCPUs (Intel Xeon).", "Our DFT code, r²SCAN+rVV10 single point with band energies (16 atoms, 98 k-points, bands at 65 k-points): 16 s on 16 vCPUs (AMD EPYC).", "Our DFT code, r²SCAN+rVV10 single point with density of states (16 atoms, 50 k-points, 400-point k-mesh for the density of states): 11 s on 16 vCPUs (AMD EPYC).", "Our DFT code, r²SCAN+rVV10+SOC single point with density of states (16 atoms, 50 k-points, 400-point k-mesh for the density of states): 32 s on 16 vCPUs (AMD EPYC).", "Together these used 36 vCPU-minutes."]}}